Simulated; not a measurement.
{"formula": "K6PbBr8", "space_group": "R-3", "property": "Bader charges", "method": {"name": "r²SCAN+rVV10, with Bader's analysis of the density", "program": "our DFT code", "known_error": "In our tests on over 100 crystals, our DFT code's and VASP's mean charges of an element differed by 0.01 e in the median, and by about 0.3 e at most, in perchlorates, where our DFT code's match a calculation with all the electrons."}, "notes": ["Sites are numbered by element in the order of the structure's list, and are given only where an element's atoms differ by 0.05 e or more.", "A Bader charge is not an oxidation state: in a salt it's usually smaller, and in an alloy it also counts how the atoms share the space.", "Our own script averages the atoms' charges, and gives any maximum of the density on a bond between two like atoms of a non-metal or metalloid to those atoms.", "The values leave out spin–orbit coupling.", "The remaining notes are on the crystal's structure and ground state.", "Without spin–orbit coupling, the gap in r²SCAN+rVV10 of a halide of Tl or Pb is typically about 10% too narrow.", "With spin–orbit coupling a gap in r²SCAN+rVV10 is usually too narrow, so it needn't be nearer the real one than the gap without."], "structure": {"cell": {"a": 9.633, "c": 19.379}, "sites": [["K", "18f", 0.0143, 0.4002, 0.922], ["Pb", "3a", 0, 0, 0], ["Br", "6c", 0, 0, 0.3386], ["Br", "18f", 0.0095, 0.2617, 0.089]], "relaxed_in": "r²SCAN+rVV10", "starting_structure": "a calculated one from the Alexandria database"}, "values": {"mean_charges_e": {"K": 0.84, "Pb": 1.16, "Br": -0.78}, "charges_of_unlike_sites_e": {"Br1": -0.84, "Br2": -0.76}, "mean_basin_volumes_Å3": {"K": 21.7, "Pb": 24.6, "Br": 42.5}}, "ground_state": {"method": "r²SCAN+rVV10", "program": "our DFT code", "energy_above_hull_meV_per_atom": 32, "magnetic_order": "none"}, "notes_on_the_results": {"notes": ["The basins leave out 5% of the cell, where the density is under 0.001 electrons per bohr³."]}, "run_times": {"this_property": ["Our DFT code, r²SCAN+rVV10 single point with Bader charges (15 atoms, 80 k-points): 6 s on 16 vCPUs (AMD EPYC)."]}}